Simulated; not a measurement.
{"material": "amorphous SrTiO₃", "defect": "Ta in place of Ti", "method": "These results are calculated by density functional theory, in the hybrid HSE06 unless a key names another functional. The film is modelled by 6 periodic cells, with no surface, which were chosen from 8 for a low energy and a wide gap. First the learned potential PET-MAD-S 1.6 quenched them from the melt at about 60 K/ps, with springs to keep hot anions from pairing. r²SCAN then aged each by keeping whichever of over 100 local disturbances lowered it, and r²SCAN+rVV10 relaxed it to zero stress. Plain r²SCAN then relaxed its atoms once more. Each site is a random Ti atom of a cell. The film only relaxes about the defect, and isn't melted or annealed with it, so an impurity that was there during growth may be bonded otherwise. Our plane-wave PAW DFT code relaxed each charge at fixed volume and spin, first in r²SCAN (500 eV) from distorted starts and from the neighbouring charges' structures, and then in HSE06 (450 eV) from the best of those, at Γ. Spin–orbit coupling and zero-point motion are left out. Charged cells have Kumagai and Oba's correction, and vertical levels that of Gake et al., both in our own code, with the film's dielectric constants from perturbation theory in r²SCAN, at Γ in one to three of its cells.", "known_error": "In our tests, mostly on vacancies, H and main-group guests in oxides and nitrides, a site's thermodynamic level in HSE06 moved by 0.05 eV in VASP at the same structures (root mean square), by 0.2 in a cell four times as large, and by 0.2 with 60% more starts, which moved a mean of six sites by 0.1. Most hardly moved, and a few by 1 eV or more. Those starts moved HSE06's vertical levels by 0.4 eV, and formation energies in both HSE06 and r²SCAN by 0.2, apart from two sites in Si₃N₄. Where we compared them, HSE06's gaps of such cells lay from about 1.5 eV under measured ones (SiO₂ and AlN) to about 1 over (Nb₂O₅), so whether a level near an edge is in a real film's gap isn't settled.", "check_against_measurements": "In HSE06, eleven vertical levels in amorphous oxides were 0.9 eV from measured absorption, photoemission and detrapping energies (root mean square), which misses our bar of 0.6, though an absorption also has the attraction that these leave out. The error in a change was 1.2 eV, against 2.1 for predicting none. HSE06's thermodynamic levels in two silicate glasses failed against redox potentials in melts: under 80% of pairs were in order, and changes were worse than predicting none. A melt compensates each charge and these cells don't, and the errors follow the defect's charge, by about 1 eV for each unit.", "definitions": "A level is the Fermi level at which two relaxed charges are equal in energy, whatever barrier lies between them. A vertical level keeps the atoms of its first charge, and has no attraction between electron and hole. Each method's edges are its own highest filled and lowest empty levels of the same cell with nothing added. They can be tail states, and they and the film's own traps can lie on the miscoordinated atoms that a fast quench leaves. U is the level at which a charge gains an electron less that at which it loses one. It is given only at sites where every carrier is on or beside the defect, and the spin on the Ta changes in both steps with no bond between anions made or broken, so its mean needn't be the difference of the mean levels. A carrier counts as spread if under about half of it lies in a sphere of 15 atoms' volume. So small a cell can't hold a shallow, hydrogen-like state. A state with no unpaired electron is spin-restricted. Each method has its own state of each charge, which is the lowest that it found, except that one with a spread carrier has to be 0.7 eV lower to count, and one with a carrier trapped elsewhere 0.5 eV. Charges that weren't tried can be lower, as the film itself can trap further carriers. A bond is any contact within 0.45 Å of the covalent radii's sum that no third atom bridges at over 80°. Formation energies have the Fermi level at the method's own valence edge, and exchange atoms with bcc Ta and ω-Ti. They leave out what the glass itself gained, where undoing the defect shows a gain. If the Ta held all the change, its formal valence would be the charge plus 4.", "charges_tried": ["+1", "0", "−1"], "sites": 6, "levels": [{"charges": "+1/0", "above_valence_edge_in_hse06_ev": {"mean": 3.93, "standard_deviation": 0.16, "sites": 6}, "below_conduction_edge_in_hse06_ev": {"mean": 0.87, "standard_deviation": 0.12, "sites": 6}, "above_valence_edge_by_site_in_hse06_ev": [3.85, 3.96, 3.81, 3.86, 4.24, 3.86], "above_valence_edge_where_all_carriers_are_on_or_beside_the_defect_in_hse06_ev": {"mean": 4.24, "sites": 1}, "above_valence_edge_in_r2scan_ev": {"mean": 3.23, "standard_deviation": 0.13, "sites": 6}, "notes_on_hse06": ["At 5 of the 6 sites a carrier lies mainly on the film's atoms beyond the defect's first neighbours at charge 0, in a trap that the film has anyway or that the defect made."]}, {"charges": "0/−1", "above_valence_edge_in_hse06_ev": {"mean": 4.12, "standard_deviation": 0.17, "sites": 6}, "below_conduction_edge_in_hse06_ev": {"mean": 0.68, "standard_deviation": 0.12, "sites": 6}, "above_valence_edge_by_site_in_hse06_ev": [4.07, 4.45, 4.09, 4.01, 4.15, 3.98], "above_valence_edge_where_all_carriers_are_on_or_beside_the_defect_in_hse06_ev": {"mean": 4.15, "sites": 1}, "above_valence_edge_in_r2scan_ev": {"mean": 3.43, "standard_deviation": 0.11, "sites": 6}, "notes_on_hse06": ["At 4 of the 6 sites a carrier lies mainly on the film's atoms beyond the defect's first neighbours at charge 0 and −1, in a trap that the film has anyway or that the defect made.", "At 1 of the 6 sites a carrier lies mainly on the film's atoms beyond the defect's first neighbours at charge 0, in a trap that the film has anyway or that the defect made."]}, {"charges": "+1/−1", "above_valence_edge_in_hse06_ev": {"mean": 4.03, "standard_deviation": 0.13, "sites": 6}, "below_conduction_edge_in_hse06_ev": {"mean": 0.78, "standard_deviation": 0.07, "sites": 6}, "above_valence_edge_by_site_in_hse06_ev": [3.96, 4.21, 3.95, 3.93, 4.19, 3.92], "above_valence_edge_where_all_carriers_are_on_or_beside_the_defect_in_hse06_ev": {"mean": 4.2, "standard_deviation": 0.01, "sites": 2}, "above_valence_edge_in_r2scan_ev": {"mean": 3.33, "standard_deviation": 0.09, "sites": 6}, "notes_on_hse06": ["At 4 of the 6 sites a carrier lies mainly on the film's atoms beyond the defect's first neighbours at charge −1, in a trap that the film has anyway or that the defect made."]}], "vertical_levels": [{"from_charge": "−1", "to_charge": "0", "above_valence_edge_in_hse06_ev": {"mean": 3.24, "standard_deviation": 0.23, "sites": 2}, "below_conduction_edge_in_hse06_ev": {"mean": 1.75, "standard_deviation": 0.21, "sites": 2}, "above_valence_edge_by_site_in_hse06_ev": [null, 3.4, null, null, 3.07, null], "notes_on_hse06": ["At 4 of the 6 sites there is no value, as a carrier lay away from the defect, the orbital nearest the gap wasn't the defect's, the changed state wasn't found on it, or a calculation failed. The mean leaves such sites out."]}], "u_by_charge_in_hse06_ev": {"0": {"mean": -0.09, "sites": 1}}, "states_in_hse06": [{"charge": "+1", "sites_where_it_is_the_lowest_of_the_charges_tried_somewhere_in_the_gap": 6, "sites_by_unpaired_electrons": {"0": 6}, "bonds_of_the_added_Ta": {"O": {"mean_number": 5.5, "mean_length_angstrom": 1.97}}, "formation_energy_in_r2scan_ev": {"mean": -1.61, "standard_deviation": 0.24, "sites": 6}}, {"charge": "0", "sites_by_where_its_carriers_lie": {"some trapped elsewhere in the film": 5, "on or beside the defect": 1}, "sites_where_it_is_the_lowest_of_the_charges_tried_somewhere_in_the_gap": 5, "sites_by_unpaired_electrons": {"1": 6}, "sites_by_element_with_most_spin": {"Ti": 6}, "the_guests_spin_and_bonds_are_of": "the 1 of these sites with no carrier elsewhere", "spin_on_the_added_Ta_where_the_state_has_unpaired_electrons": {"mean": 0.2, "sites": 1}, "bonds_of_the_added_Ta": {"O": {"mean_number": 6.0, "mean_length_angstrom": 2.02}}, "formation_energy_in_r2scan_ev": {"mean": 1.62, "standard_deviation": 0.27, "sites": 6}}, {"charge": "−1", "sites_by_where_its_carriers_lie": {"some trapped elsewhere in the film": 4, "on or beside the defect": 2}, "sites_where_it_is_the_lowest_of_the_charges_tried_somewhere_in_the_gap": 6, "sites_by_unpaired_electrons": {"2": 4, "0": 2}, "sites_by_element_with_most_spin": {"Ti": 4}, "the_guests_spin_and_bonds_are_of": "the 2 of these sites with no carrier elsewhere", "bonds_of_the_added_Ta": {"O": {"mean_number": 5.5, "mean_length_angstrom": 2.01}}, "formation_energy_in_r2scan_ev": {"mean": 5.05, "standard_deviation": 0.32, "sites": 6}}], "film": {"cells": 6, "atoms_in_a_cell": {"O": 63, "Sr": 21, "Ti": 21}, "atoms_of_all_its_cells_by_number_of_bonds_in_r2scan": {"O": {"2": 2, "3": 56, "4": 251, "5": 65, "6": 4}, "Sr": {"4": 1, "5": 1, "6": 40, "7": 49, "8": 28, "9": 6, "11": 1}, "Ti": {"4": 16, "5": 76, "6": 34}}, "density_in_r2scan_rvv10_g_per_cm3": 4.22, "static_dielectric_constant_in_r2scan": 15.33, "electronic_dielectric_constant_in_r2scan": 3.77, "gap_in_hse06_ev": 4.81, "gap_in_r2scan_ev": 3.46, "cells_found_to_trap_one_hole_stably_with_nothing_added_in_hse06": "6 of 6", "level_of_that_hole_above_valence_edge_in_hse06_ev": {"mean": 0.97, "standard_deviation": 0.1, "sites": 6}, "cells_found_to_trap_one_electron_stably_with_nothing_added_in_hse06": "6 of 6", "level_of_that_electron_above_valence_edge_in_hse06_ev": {"mean": 4.03, "standard_deviation": 0.15, "sites": 6}}, "run_times": ["a batch of r²SCAN relaxations in our DFT code, 73 runs (105 atoms): 13 to 747 s each on 16 vCPUs (AMD EPYC, Intel Xeon).", "a batch of HSE06 relaxations in our DFT code, 33 runs (105 atoms): 41 to 1,009 s each on 16 vCPUs (AMD EPYC, Intel Xeon).", "a batch of HSE06 single points in our DFT code, 2 runs (105 atoms): 85 to 95 s each on 16 vCPUs (AMD EPYC)."]}